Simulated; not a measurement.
{"formula": "Sc(H2PO4)3", "space_group": "R3c", "property": "surface energy and band edges", "of": {"face": "(1 0 -1 4)", "terminations": ["HO, with O (out of HO) at 1.02 Å and ScP at 1.27 Å beneath it as cut", "H (out of HO), with H at 0.20 Å, O at 0.55 Å, O at 0.82 Å and O at 1.14 Å beneath it as cut"]}, "method": {"name": "r²SCAN on a slab", "program": "dft"}, "notes": ["The cut isn't flat, but goes round some atoms.", "The cut breaks 3.7 Sc–O (2.07 Å) bonds per nm², besides 7.5 H···O (1.82 to 1.84 Å) hydrogen bonds, for the two new faces together.", "The slab's two sides differ, so its energy and stress are their means, and any pair of numbers is in the order of the terminations.", "The slab is bare and stoichiometric. A learned potential (PET-OMat) chose its cut.", "The remaining notes are on the crystal's structure and ground state.", "The gap in r²SCAN is typically 20 to 30% too narrow, by our tests."], "caution": "Some of these results are doubtful; see the notes after them.", "values": {"mean_surface_energy_J_per_m2": null, "ionisation_energy_eV": null, "electron_affinity_eV": null}, "structure": {"cell": {"a": 8.3, "c": 26.02}, "sites": [["Sc", "6a", 0, 0, -0.0006], ["H", "18b", -0.0162, 0.4967, 0.019], ["H", "18b", 0.0526, 0.2615, 0.7622], ["P", "18b", 0.0105, 0.3314, 0.5836], ["O", "18b", 0.0327, 0.5022, 0.9498], ["O", "18b", 0.0541, 0.2285, 0.544], ["O", "18b", 0.1604, 0.4371, 0.622], ["O", "18b", 0.1798, 0.3813, 0.8889]], "relaxed_in": "r²SCAN", "starting_structure": "a calculated one from the Materials Project", "slab": {"atoms": 220, "thickness_A": 24.1, "surface_cell": {"a": 8.3, "b": 12.93, "gamma": 90.0}}}, "ground_state": {"method": "r²SCAN", "program": "dft", "energy_above_hull_meV_per_atom": 0, "magnetic_order": "none"}, "notes_on_the_results": {"notes": ["As cut, the slab has an electric field inside, from a polar cut or from charge that passes between its sides, and it wasn't relaxed. Another termination of this face needn't have one. Such a field tilts a slab's levels, and makes its energy depend on its thickness. So its figures are unreliable, and none is given as a value."], "on_the_method": {"known_error": "None applies, since it gives no value."}}, "run_times": {"this_property": ["The learned potential PET-OMat, first guess at the structure, which DFT may not use (44 atoms): 21 s on 4 vCPUs (AMD EPYC).", "The learned potential PET-OMat, screening and relaxations of candidate slabs, 9 runs: from 7 s (at most 128 atoms) to 19 min (at most 200 atoms, 10 faces) on 16 vCPUs, summing to 50 min.", "r²SCAN single point, 16 runs: from 19 s (44 atoms, 42 k-points) to 26 min (264 atoms, 20 k-points, cell with vacuum) on 16 vCPUs, summing to 88 min.", "r²SCAN single point, 4 runs (44 atoms): from 33 s to 57 s (both of those: 36 k-points) on 4 vCPUs (AMD EPYC), summing to 2.9 min.", "r²SCAN single point with band energies (44 atoms, 16 k-points, bands at 1 k-point): 17 s on 4 vCPUs (AMD EPYC).", "HSE06 single point (44 atoms, 16 k-points): 19 s on 16 vCPUs (AMD EPYC).", "Together these used 37 vCPU-hours.", "These runs were for 5 cuts of its faces together."]}}